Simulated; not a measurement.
{"step": "Ni(iPr-amd)2* → Ni(iPr-amd)* + iPr-amd*", "covered_by": "Ni*, 12 in the cell, or 7.8 a nm²", "abbreviations": {"iPr-amd": "N,N'-diisopropylacetamidinate, C8H17N2"}, "face": "NiSi(111)", "about": "Part of a network of reactions for the thermal atomic layer deposition of NiSi on itself. The slab was cut from the crystal at rev-vdW-DF2's lattice (a = 5.156, b = 3.364, c = 5.600 Å), and is 8.2 Å thick, with its lowest 57% of atoms held and Ni and Si outermost. In rev-vdW-DF2 it had the lowest surface energy, by only 1 to 3%, of 39 endings of 9 low-index faces that aren't polar, each in its smallest cell, at chemical potentials midway between those of the film's equilibria with its two neighbouring solids. In rev-vdW-DF2's tests of this slab with Cl, CO and an adatom, a finer k-mesh than the energies' moved an energy of adsorption by up to 0.01 eV (0.8%), a wider cell (where the site was the same) by 0.009 eV (0.7%), and more held layers by 0.03 eV (2.3%), where the percentages are of those energies' mean size.", "method": "Plane-wave PAW DFT in our DFT code. rev-vdW-DF2 made the structures and vibrations, from starts that learned potentials proposed, and r²SCAN+rVV10, optB88-vdW and RPBE are single points on those structures. optB88-vdW is close kin to rev-vdW-DF2, so their agreement shows little. RPBE has no dispersion, so it binds large fragments too weakly, to the slab and to each other. A star marks what is adsorbed. Energies are electronic, with no zero-point energy unless they say so. PET-MAD ran with D3 dispersion. The slab is Ni56Si64, with its lowest 68 atoms held, in a cell of 1.54 nm² by 27.5 Å, with a dipole correction. Its k-mesh is 2×2 shifted for structures and 3×3 shifted for energies, which are extrapolated from a Gaussian smearing of 0.2 eV. Each energy had a search for lower electronic states. rev-vdW-DF2's also tested for a magnet, and the other methods have spin only where it found one. But r²SCAN+rVV10, which favours magnets, was tried with spin on this layer in any case. In a bond or a structure the slab's atoms are marked (s) and the layer's (l), and z is from the slab's highest atom under the layer alone. Atoms count as bonded within 1.22 times the sum of their covalent radii plus 0.1 Å, and hollows of different stacking aren't told apart. Wavenumbers are with the slab held still, so by the reduced mass the stretch of a bond to one of its atoms is too low, by up to about half where that atom is much the lighter. The layer is held still too, so the stretch of a heavy atom's bond to one of its light atoms can be several times too low. The layer serves as the surface. Its atoms stay near their places in the lowest arrangement found in which all touch the slab, and none of the slab's moves by over about 1.8 Å. Each energy is taken against that layer alone. Whatever the equation names is added to the whole layer. Whether such a layer would form, or last at a process's temperature, isn't tested here. Each reactant and product is at its lowest found, in a cell of its own with the whole layer.", "the_layer_alone_in_rev-vdW-DF2": {"copies_by_their_bonds": {"Ni to 4 Ni and 4 Si": 4, "Ni to 1 Ni and 4 Si": 4, "Ni to 2 Ni and 3 Si": 4}, "contacts_of_bonding_length_between_copies": {"Ni–Ni": 12}, "it_rebuilds_the_face": "It moves atoms of the slab by up to about 1.1 Å."}, "search": "The learned potential PET-MAD began 32 scans, and refined the lowest. Another search began from a low pose of Ni(iPr-amd)2* that DFT had relaxed. DFT tried only the lowest few paths, and a lower one may exist. Moves between sites are taken to be faster than the step.", "known_errors": ["Against 15 barriers of small molecules on Ru, Rh, Ir and NiAl, derived from measurements (three are those of functionals that match molecular beams, one of them RPBE), the mean absolute error was 0.41 eV (46% of the mean size) in rev-vdW-DF2, 0.50 (55%) in r²SCAN+rVV10, 0.35 (39%) in optB88-vdW and 0.16 (18%) in RPBE. On average rev-vdW-DF2 put the 7 from the gas 0.56 eV (77%) too low, the 5 splittings on the surface 0.29 eV (31%) too low and the 3 recombinations 0.28 eV (22%) too high. In rev-vdW-DF2, 29 differences between them of over 0.2 eV (0.87 on average) were 58% off, and 86% had the right sign. So rev-vdW-DF2 missed our pass mark (0.2 eV and 25%, with differences under 50% off and 85% right in sign). RPBE met it. Trends between faces are barely tested. No measured case had a halogen, a precursor or a large ligand, or was on Mo or a silicide.", "In all 26 whole reactions that were checked against tabulated enthalpies (of metal halides, carbonyls and RuO₄), all four methods put the way from the gaseous precursor to the film too far uphill, by a mean 1.6 to 1.9 eV a molecule (47% to 57% of the mean size). Their spread doesn't show this error, and how it's shared among the steps is unknown.", "That check is of clean faces. Among spectators only two values were checked, water's binding among O on Ru and CO's barrier to burning among O on Rh (with 0.44 of a layer, against the measured 0.5), and the mean absolute error was 0.18 eV (20% of the mean size) in rev-vdW-DF2, 0.33 (37%) in r²SCAN+rVV10, 0.18 (21%) in optB88-vdW and 0.27 (30%) in RPBE. These are too few for a pass.", "A lower arrangement may exist. A fragment that is no step's reactant has seldom had such a start.", "Of 161 random states and tops on covered faces, a search twice as long from another seed found one lower by over 0.1 eV for 29 (18%), by 1.12 eV at most, and only a higher one for 25. It found one for 1 of the 2 that had none.", "In 14 random cases with no spin in the narrower cells, VASP's r²SCAN+rVV10 gave the saddles' heights over their two ends within 0.008 eV of this program's on average (1.0% of their mean size), and 0.04 eV at worst."], "outcome": "The top is a saddle that was converged on DFT's forces, with a negative curvature along its mode. DFT relaxations from its two sides gave the structures before and after it. Those could stop at 0.05 eV/Å, so either may be a shelf and no true minimum.", "top_above_the_reactants_eV": {"covered": {"rev-vdW-DF2": 0.56, "r²SCAN+rVV10": 0.63, "optB88-vdW": 0.54, "RPBE": 0.16, "range": "0.47 eV, 99% of their mean size (0.09 eV without RPBE)"}}, "top_above_the_free_molecule_eV": {"covered": {"rev-vdW-DF2": -3.72, "r²SCAN+rVV10": -3.92, "optB88-vdW": -4.01, "RPBE": -0.36, "range": "3.65 eV, 122% of their mean size (0.29 eV without RPBE)", "signs": "agree"}}, "rates": {"about": "By transition-state theory, at kT/h over the highest in free energy of the top and the two sides, with no tunnelling, diffusion or count of equivalent paths. Where two fragments meet, a constant is per site, and is to be multiplied by both coverages. The adsorbate's atoms vibrate harmonically on a rigid slab, with imaginary modes and those under 50 cm⁻¹ raised to that, which understates the entropy of what is loosely bound. They leave out the layer's own vibrations and the entropy of its arrangements. The products apart have no energy here, so no rise to them is counted.", "°C": [200, 300, 400], "forward": {"rev-vdW-DF2_zero_point_change_to_the_top_eV": -0.03, "rev-vdW-DF2_prefactor_over_the_top_at_300_°C_per_s": "1.5e+13", "log10_rate_constant_per_s": {"rev-vdW-DF2": [7.5, 8.5, 9.2], "r²SCAN+rVV10": [6.7, 7.9, 8.7], "optB88-vdW": [7.7, 8.7, 9.4], "RPBE": [11.7, 12.0, 12.2], "range": [5.0, 4.1, 3.5], "range_without_RPBE": [1.0, 0.8, 0.7]}}, "from_the_gas": {"about": "Of an ideal gas that is trapped at every collision, and then either leaves or takes this step, on 15 sites a nm².", "collisions_per_site_and_s_at_10_Pa": [4400.0, 4000.0, 3700.0], "log10_chance_per_collision": {"rev-vdW-DF2": [0.0, 0.0, 0.0], "r²SCAN+rVV10": [0.0, 0.0, 0.0], "optB88-vdW": [0.0, 0.0, 0.0], "RPBE": [-5.3, -6.0, -6.4], "range": [5.3, 6.0, 6.4], "range_without_RPBE": [0.0, 0.0, 0.0]}}}, "in_rev-vdW-DF2": {"apart": {"Ni(iPr-amd)2*": "Ni to 1 Ni and 2 Si; N to 1 Ni (×2); N to 1 Si; H to 1 Ni"}, "along_the_path": {"before": {"eV_against_the_top_on_the_structures_mesh": -0.55, "parting_Ni1–N7_Å": 2.04, "bonded": "Ni to 1 Ni and 2 Si; N to 1 Ni (×2); N to 1 Si; H to 1 Ni"}, "top": {"eV_against_the_top_on_the_structures_mesh": 0.0, "parting_Ni1–N7_Å": 3.71, "bonded": "Ni to 1 Ni and 3 Si; N to 1 Ni (×2); N to 1 Si; C to 1 Ni"}, "after": {"eV_against_the_top_on_the_structures_mesh": -0.14, "parting_Ni1–N7_Å": 4.54, "bonded": "Ni to 1 Ni and 3 Si; N to 1 Ni (×2); N to 1 Si; C to 1 Ni"}}, "at_the_top": {"bonds_to_the_slab_Å": {"Ni1–Si(s)": [2.17, 2.32, 2.67], "Ni1–Ni(s)": [2.47], "N7–Ni(l)": [1.91], "N18–Ni(l)": [1.93], "N45–Si(s)": [1.85], "C52–Ni(l)": [2.32]}, "own_bonds_Å": {"C2–C6": 1.52, "C6–N7": 1.33, "N7–C8": 1.49, "C8–C10": 1.54, "C8–C14": 1.53, "C6–N18": 1.35, "N18–C19": 1.48, "C19–C21": 1.53, "C19–C25": 1.53, "C29–C33": 1.51, "Ni1–N34": 1.92, "C33–N34": 1.31, "N34–C35": 1.48, "C35–C37": 1.53, "C35–C41": 1.53, "C33–N45": 1.39, "N45–C46": 1.48, "C46–C48": 1.53, "C46–C52": 1.52}, "bader_charge_e": -1.2, "bader_charges_e": {"Ni1": -0.02, "C2": 0.02, "C6": 1.01, "N7": -1.09, "C8": 0.34, "C10": 0.01, "C14": 0.02, "N18": -1.07, "C19": 0.35, "C21": 0.01, "C25": 0.02, "C29": 0.01, "C33": 0.97, "N34": -1.12, "C35": 0.33, "C37": 0.02, "C41": 0.02, "N45": -1.35, "C46": 0.36, "C48": 0.02, "C52": -0.05}, "work_function_eV": {"the_layer_alone": 4.9, "with_it": 3.44}, "wavenumbers_cm-1": "26i 44 48 54 67 69 76 80 89 97 108 109 124 131 146 147 159 163 171 176 178 193 203 206 209 216 225 232 236 247 254 272 312 313 315 328 335 341 366 373 402 414 417 434 448 459 474 497 498 510 539 573 579 680 684 788 796 819 832 844 868 883 884 902 902 910 913 931 932 933 943 983 993 1002 1003 1016 1032 1076 1096 1105 1105 1106 1116 1123 1127 1148 1149 1152 1160 1228 1258 1275 1282 1293 1295 1301 1317 1319 1331 1336 1341 1345 1345 1349 1353 1356 1362 1367 1375 1397 1405 1409 1412 1414 1416 1419 1420 1425 1427 1429 1436 1438 1442 1443 1446 1447 1466 1470 1482 1498 1520 2577 2683 2860 2873 2910 2911 2917 2930 2930 2931 2934 2943 2949 2950 2956 2978 2980 2984 2990 2992 2993 2995 3001 3002 3004 3009 3010 3012 3016 3024 3029 3031 3052 3134"}}, "notes": ["Ni(iPr-amd)2* is bound differently on the clean face (Ni to 2 Ni and 3 Si; N to 1 Si (×2)), so the two faces' values are of unlike states.", "The clean face's top is no saddle."], "doubts": ["Some of these results are doubtful; see the notes after them."], "notes_on_the_results": {"doubts": ["Ni(iPr-amd)2* moves an atom of the slab or the layer by 1.09 Å, so it doesn't simply lie on the face as that was cut.", "The top moves an atom of the slab or the layer by 1.14 Å, so it doesn't simply lie on the face as that was cut.", "The clean face's top moves an atom of the slab by 1.01 Å, so it doesn't simply lie on the face as that was cut."]}, "run_times": ["a search for a fragment's layers with the learned potential PET-MAD (157 atoms): 8,563 s on 16 vCPUs (AMD EPYC).", "anneals by molecular dynamics, and relaxations with a learned potential, and not DFT (132 atoms): 110 s on one shared H100.", "relaxations with a learned potential, and not DFT (132 atoms): 2 s on one shared H100.", "rev-vdW-DF2 relaxation of a slab in our DFT code, 5 runs (132 atoms): 156 to 671 s each on 16 vCPUs (AMD EPYC, Intel Xeon).", "rev-vdW-DF2 single point on a slab in our DFT code, with a search for lower electronic states, 4 runs (132 to 187 atoms): 91 to 1,531 s each on 16 vCPUs (AMD EPYC, Intel Xeon).", "a search for a fragment's poses with the learned potential PET-MAD (187 atoms): 7,175 s on 16 vCPUs (Intel Xeon).", "a search for a step's saddles with the learned potential PET-MAD, 2 runs (187 atoms): 3,071 to 5,293 s each on 16 vCPUs (AMD EPYC, Intel Xeon).", "rev-vdW-DF2 search for a saddle and its ends in our DFT code, with the learned potential PET-MAD choosing the steps, 2 runs (187 atoms): 1,665 to 19,523 s each on 16 vCPUs (AMD EPYC, Intel Xeon).", "r²SCAN+rVV10 single point on a slab in our DFT code, with a search for lower electronic states, 2 runs (132 to 187 atoms): 255 to 347 s each on 16 vCPUs (AMD EPYC).", "optB88-vdW single point on a slab in our DFT code, with a search for lower electronic states, 2 runs (132 to 187 atoms): 150 to 203 s each on 16 vCPUs (AMD EPYC, Intel Xeon).", "RPBE single point on a slab in our DFT code, with a search for lower electronic states, 2 runs (132 to 187 atoms): 84 to 89 s each on 16 vCPUs (AMD EPYC).", "r²SCAN+rVV10 single point on a slab in our DFT code, with a search for lower electronic states, 2 runs (132 to 187 atoms): 396 to 670 s each on 32 vCPUs (AMD EPYC).", "rev-vdW-DF2 relaxation of a held top in our DFT code, with the learned potential PET-MAD choosing the steps (187 atoms): 504 s on 16 vCPUs (Intel Xeon).", "rev-vdW-DF2 force constants of an adsorbate by finite differences in our DFT code, 10 runs (187 atoms): 1,064 to 1,416 s each on 16 vCPUs (AMD EPYC)."]}